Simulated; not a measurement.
{"series": "Capture at the levels of v_B in cubic BN", "what_changes": "the charge", "about": "These values are gathered from the members' own records, and the series may have further members that aren't given here. A pair of members is compared in the methods that have both. The methods disagree on it if two put it in opposite orders, each by more than any stated margin, and it's otherwise too close to tell if one is within that margin. Signs are counted likewise. A percentage is null where the mean size is within the margin. Agreement between methods doesn't show that they're right.", "quantities": [{"quantity": "the level above the valence band, in eV", "methods_and_checks": ["DFT, in supercells of 120 to 224 sites, with the screened hybrid HSE06, r²SCAN with 1/ε∞ of exact exchange (DD-r²SCAN), the middle-range hybrid HISS and plain r²SCAN. Each has its own band edges and its own curves, along the line between the two charges' minima. A small v is a vacancy. HSE06's levels passed their lab check, missing 55 measured ones, mostly in Si, Ge and GaN, by 0.13 eV on average (10% of the gap), while HISS's and r²SCAN's failed it. HSE06's differences within a host missed by 0.14 eV, nearly their own mean size, its only three in oxides were about 0.4 eV too shallow, and no gate oxide or silicon nitride was checked."], "members": [{"member": "(+1/0)", "note": "Its own record has further notes. It's outside the gap in r²SCAN.", "HSE06": 0.21, "DD-r²SCAN": 0.69, "HISS": 0.75, "r²SCAN": -0.22}, {"member": "(0/-1)", "note": "Its own record has further notes.", "HSE06": 2.24, "DD-r²SCAN": 2.65, "HISS": 2.65, "r²SCAN": 1.66}, {"member": "(-1/-2)", "note": "Its own record has further notes.", "HSE06": 2.86, "DD-r²SCAN": 3.24, "HISS": 3.22, "r²SCAN": 2.36}, {"member": "(-2/-3)", "note": "Its own record has further notes.", "HSE06": 3.5, "DD-r²SCAN": 3.9, "HISS": 3.91, "r²SCAN": 3.01}], "agreement": {"margin": 0.03, "all methods": {"on_each_member's_sign": {"agree": 3}, "on_each_pair's_order": {"agree": 6, "disagree": 0}}, "DD-r²SCAN against HSE06": {"on_each_member's_sign": {"agree": 4, "disagree": 0}, "on_each_pair's_order": {"agree": 6, "disagree": 0}, "mean_difference": 0.417, "mean_absolute_difference_as_percent_of_the_mean_size": 19.0, "mean_absolute_difference_in_changes_between_members_as_percent_of_their_mean_size": 3.0}, "HISS against HSE06": {"on_each_member's_sign": {"agree": 4, "disagree": 0}, "on_each_pair's_order": {"agree": 6, "disagree": 0}, "mean_difference": 0.43, "mean_absolute_difference_as_percent_of_the_mean_size": 19.5, "mean_absolute_difference_in_changes_between_members_as_percent_of_their_mean_size": 5.1}, "r²SCAN against HSE06": {"on_each_member's_sign": {"agree": 3}, "on_each_pair's_order": {"agree": 6, "disagree": 0}, "mean_difference": -0.5, "mean_absolute_difference_as_percent_of_the_mean_size": 22.7, "mean_absolute_difference_in_changes_between_members_as_percent_of_their_mean_size": 4.4}}}, {"quantity": "the mean of the two charges' relaxation energies, in eV", "methods_and_checks": ["DFT, in supercells of 120 to 224 sites, with the screened hybrid HSE06, r²SCAN with 1/ε∞ of exact exchange (DD-r²SCAN), the middle-range hybrid HISS and plain r²SCAN. Each has its own band edges and its own curves, along the line between the two charges' minima. A small v is a vacancy. These missed their lab check: 20 in HSE06, mostly in GaN, were too large by 0.17 eV on average (53% of their mean), as an offset and not a factor, though changes within a host were good to 28%."], "members": [{"member": "(+1/0)", "note": "Its own record has further notes.", "HSE06": 0.32, "DD-r²SCAN": 0.37, "HISS": 0.4, "r²SCAN": 0.24}, {"member": "(0/-1)", "note": "Its own record has further notes.", "HSE06": 0.48, "DD-r²SCAN": 0.56, "HISS": 0.61, "r²SCAN": 0.4}, {"member": "(-1/-2)", "note": "Its own record has further notes.", "HSE06": 0.49, "DD-r²SCAN": 0.55, "HISS": 0.61, "r²SCAN": 0.36}, {"member": "(-2/-3)", "note": "Its own record has further notes.", "HSE06": 0.53, "DD-r²SCAN": 0.62, "HISS": 0.67, "r²SCAN": 0.41}], "agreement": {"margin": 0.03, "all methods": {"on_each_member's_sign": {"agree": 4, "disagree": 0}, "on_each_pair's_order": {"agree": 4, "disagree": 0, "too_close_to_tell": 2}}, "DD-r²SCAN against HSE06": {"on_each_member's_sign": {"agree": 4, "disagree": 0}, "on_each_pair's_order": {"agree": 5, "disagree": 0}, "mean_difference": 0.07, "mean_absolute_difference_as_percent_of_the_mean_size": 15.4, "mean_absolute_difference_in_changes_between_members_as_percent_of_their_mean_size": 21.9}, "HISS against HSE06": {"on_each_member's_sign": {"agree": 4, "disagree": 0}, "on_each_pair's_order": {"agree": 5, "disagree": 0}, "mean_difference": 0.118, "mean_absolute_difference_as_percent_of_the_mean_size": 25.8, "mean_absolute_difference_in_changes_between_members_as_percent_of_their_mean_size": 29.7}, "r²SCAN against HSE06": {"on_each_member's_sign": {"agree": 4, "disagree": 0}, "on_each_pair's_order": {"agree": 4, "disagree": 0, "too_close_to_tell": 2}, "mean_difference": -0.103, "mean_absolute_difference_as_percent_of_the_mean_size": 22.5, "mean_absolute_difference_in_changes_between_members_as_percent_of_their_mean_size": 29.7}}}, {"quantity": "the classical barrier to capturing a hole, in eV, where the level is in the gap and the curves give one under 2.5", "methods_and_checks": ["DFT, in supercells of 120 to 224 sites, with the screened hybrid HSE06, r²SCAN with 1/ε∞ of exact exchange (DD-r²SCAN), the middle-range hybrid HISS and plain r²SCAN. Each has its own band edges and its own curves, along the line between the two charges' minima. A small v is a vacancy. These missed their lab check: half of 16 in HSE06 were 0.12 to 2.3 eV where the measured activation energy is under 0.09, so a high one doesn't show that the real capture is slow."], "members": [{"member": "(+1/0)", "note": "Its own record has further notes.", "HSE06": 0.01, "DD-r²SCAN": 0.08, "HISS": 0.08}, {"member": "(0/-1)", "note": "Its own record has further notes."}, {"member": "(-1/-2)", "note": "Its own record has further notes. HSE06's is over 2.5."}, {"member": "(-2/-3)", "note": "Its own record has further notes. HSE06's is over 2.5."}]}]}